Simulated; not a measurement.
{"formula": "RbAlP2Se7", "space_group": "C2", "property": "orbital make-up of the electronic states", "method": {"name": "r²SCAN+rVV10, with Löwdin's projections of the states", "program": "our DFT code", "known_error": "In our tests on 61 crystals, our DFT code and VASP agreed within 0.05 eV on a centre and 1 point on a share nine times in ten, but another choice of orbitals often changes a share by 10 to 60% of itself, and typically moves a centre by 0.1 eV, or by 0.3 for an early metal's d and 0.7 for a metal's p."}, "notes": ["Our DFT code projects the states on free atoms' orbitals, made orthogonal by Löwdin's method, and our own script averages over energy, so counts and shares are approximate.", "A shell's centre is the mean energy of the middle 80% of its filled states, over all its element's atoms, and its marks are the means around their 10% and 90% points. Its count includes its share of the bonds, so a formally empty shell has one too.", "Energies are from the valence-band top, and states are counted down to −17 eV. A shell may have gaps between its marks, so its centre is a mean and needn't be a level. Weight in a distant band can pull a mark far out, and the centre too.", "The shares of the highest filled and the lowest empty state are means over any states that are degenerate with them. Those within 0.3 eV can differ, since a flatter band nearby can outweigh that state.", "The rest of the states lies in shells that aren't named, such as most elements' outer s, or in no orbital, as between the atoms. At the lowest empty state it is so large that the named shells are a poor description. Most metals' empty p shells aren't projected on, so their neighbours' counts and shares take in part of that weight.", "These states are calculated without spin–orbit coupling, which would split Rb 4p and Se 4p.", "The remaining notes are on the crystal's structure and ground state.", "The gap in r²SCAN+rVV10 is typically 20 to 30% too narrow, by our tests."], "values": {"filled_shells": {"Rb 4p": {"electrons_per_atom": 6.0, "centre_eV": -10.53, "lower_mark_eV": -10.6, "upper_mark_eV": -10.5}, "Al 3p": {"electrons_per_atom": 1.8, "centre_eV": null, "lower_mark_eV": null, "upper_mark_eV": -1.8}, "P 3p": {"electrons_per_atom": 3.0, "centre_eV": null, "lower_mark_eV": null, "upper_mark_eV": -3.3}, "Se 4p": {"electrons_per_atom": 4.4, "centre_eV": -2.25, "lower_mark_eV": -5.9, "upper_mark_eV": -0.4}}, "shares_within_0.3_eV_of_the_valence_band_top_percent": {"Se 4p": 96, "P 3p": 1, "the rest": 3}, "shares_within_0.3_eV_of_the_conduction_band_bottom_percent": {"Se 4p": 57, "P 3p": 8, "Al 3p": 1, "the rest": 34}, "shares_of_the_highest_filled_state_percent": {"Se 4p": 97, "the rest": 3}, "shares_of_the_lowest_empty_state_percent": {"Se 4p": 57, "P 3p": 2, "the rest": 40}}, "structure": {"cell": {"a": 9.072, "b": 10.145, "c": 6.696, "beta": 97.78}, "sites": [["Rb", "2a", 0, 0, 0], ["Al", "2b", 0, 0.5873, 0.5], ["P", "4c", 0.2022, 0.2397, 0.5765], ["Se", "2b", 0, 0.1032, 0.5], ["Se", "4c", 0.1454, 0.417, 0.7337], ["Se", "4c", 0.1573, 0.6106, 0.2154], ["Se", "4c", 0.1797, 0.7594, 0.6855]], "relaxed_in": "r²SCAN+rVV10", "starting_structure": "a calculated one from the Open Quantum Materials Database"}, "ground_state": {"method": "r²SCAN+rVV10", "program": "our DFT code", "energy_above_hull_meV_per_atom": 2, "magnetic_order": "none"}, "notes_on_the_results": {"notes": ["Part of Al 3p lies far down, among the s bands, which pull its lower mark down to −13.9 eV, and can pull its centre too, which comes out at −6.22 eV, so neither is given as a value.", "Part of P 3p lies far down, among the s bands, which pull its lower mark down to −13.1 eV, and can pull its centre too, which comes out at −6.45 eV, so neither is given as a value.", "The highest energy at which Rb 4p holds most of the states is −10.46 eV, and the next band begins 0.85 eV above that."]}, "run_times": {"this_property": ["Our DFT code, r²SCAN+rVV10 single point with density of states (11 atoms, 4×4×4 k-mesh, 9×9×9 k-mesh for the density of states): 74 s on 16 vCPUs (Intel Xeon)."]}}